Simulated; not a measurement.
{"formula": "C4H4N4Cl2", "space_group": "P2_1/c", "property": "spin–orbit splittings at the band edges", "method": {"name": "r²SCAN with spin–orbit coupling", "program": "dft", "known_error": "In our tests on 11 semiconductors with no atom heavier than tellurium, r²SCAN's split-off energies were typically 5% under the measured ones (in Carrier and Wei, arXiv:cond-mat/0403409), while its gaps are usually too narrow, and its spin splittings have had only one test against measurement (Sakano et al., arXiv:1205.3005)."}, "notes": ["The bands, and so the gap, were made self-consistent with spin–orbit coupling, with no atom moved.", "The crystal has an inversion, which with time reversal keeps every level twofold, so no band's spins are split.", "Coordinates of k are in the reciprocal axes of the conventional cell.", "The remaining notes are on the crystal's structure and ground state.", "In a crystal of molecules, the gap in r²SCAN+rVV10 was typically 35 to 45% narrower than by G₀W₀ in our tests."], "structure": {"cell": {"a": 3.617, "b": 14.491, "c": 6.559, "beta": 112.58}, "sites": [["C", "4e", 0.0898, 0.0563, 0.1814], ["C", "4e", 0.1743, 0.5812, 0.5321], ["H", "4e", -0.0086, 0.1618, 0.358], ["H", "4e", 0.3485, 0.0831, 0.5091], ["N", "4e", 0.1922, 0.1131, 0.36], ["N", "4e", 0.2605, 0.5273, 0.705], ["Cl", "4e", 0.3973, 0.6894, 0.5739]], "relaxed_in": "r²SCAN+rVV10", "starting_structure": "a measured one from the Crystallography Open Database"}, "values": {"r²SCAN_gap_without_the_coupling_eV": 2.13, "r²SCAN_gap_with_the_coupling_eV": 2.13, "valence_top_at": "near k = (0, 0.44, 0.47)", "conduction_bottom_at": "zone-boundary point k = (0.5, 0, −0.5)", "valence_spin_splitting_meV": 0, "valence_spin_splitting_coefficient_α_eV_Å": 0, "conduction_spin_splitting_meV": 0, "conduction_spin_splitting_coefficient_α_eV_Å": 0}, "ground_state": {"method": "r²SCAN+rVV10", "program": "dft", "energy_above_hull_meV_per_atom": 189, "magnetic_order": "none"}, "notes_on_the_results": {"notes": ["Without the coupling, neither edge is a threefold level that lies clear of the other bands, so no split-off energy is given.", "The remaining notes are on the crystal's structure and ground state.", "Its volume ends 5% smaller than in the measured structure from which it began. The calculation leaves out thermal and zero-point expansion."]}, "run_times": {"this_property": ["r²SCAN single point (28 atoms, 30 k-points): 9 s on 4 vCPUs (Intel Xeon).", "r²SCAN single point (28 atoms, 120 k-points): 6 s on 16 vCPUs (AMD EPYC).", "r²SCAN single point with band energies, 2 runs (28 atoms, 30 k-points): 9 s (bands at 35 k-points) and 11 s (bands at 94 k-points) on 16 vCPUs (AMD EPYC).", "r²SCAN single point with band energies (28 atoms, 30 k-points, bands at 10 k-points): 12 s on 4 vCPUs (Intel Xeon).", "r²SCAN+SOC single point with band energies (28 atoms, 30 k-points, with a search for the band edges over many further k-points): 17 s on 16 vCPUs (AMD EPYC).", "Together these used 13 vCPU-minutes."]}}